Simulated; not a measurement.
{"title": "NH₂* → NH₂(g), at a surface Si atom on otherwise H-covered 4H-SiC(0001)", "sort": "desorption of a radical", "process": "epitaxy on 4H-SiC from the vapour, or its doping, pretreatment or contamination", "equation": "NH₂* → NH₂(g)", "surface": "H-covered 4H-SiC(0001): the face that ends in Si. Each dangling bond bears H, except at the reacting site. The site is two neighbouring top atoms (Si and Si), of which the first bears NH₂ and the second H. The step takes place at the first of those two atoms. In the equation, * marks a group on the surface.", "series": [{"series": "desorption of a radical, as the reaction changes (crystal: 4H-SiC; face: (0001); cover of the other sites: H; other atom's group: H; at a surface Si atom)", "what_changes": "the reaction", "here": "NH₂* → NH₂(g)"}, {"series": "desorption of a radical, as the face changes (reaction: NH₂* → NH₂(g); crystal: 4H-SiC; cover of the other sites: H; other atom's group: H)", "what_changes": "the face", "here": "(0001), at a surface Si atom"}], "method": {"slab": "The slab has 8 atomic layers, and was built at the bulk's r²SCAN+rVV10 lattice constants. Its lowest two layers are held, as is the underside's ending of H. The top's reconstruction and cover were chosen, and weren't tested against others. For this record DFT relaxed all but the 36 held atoms of the slab's 122 (Si₄₈C₄₈H₂₅N), in a periodic cell of 10.65 by 10.65 Å at 120° (0.98 nm²) that is 25 Å high.", "dft": "Plane-wave PAW DFT in our DFT code, with a cutoff of 510 eV (around which the plane waves fade out), a 2×2 mesh of k-points shifted from Γ by 0.5 and 0.5 of a step, Gaussian smearing of 0.02 eV and a dipole correction. Each gas is one molecule in a box, at the same cutoff. Structures were converged on r²SCAN+rVV10's own forces, to 0.03 eV/Å unless a doubt says otherwise, by our optimiser, in which a learned potential only chooses the next point. Each energy is then a single point with a search for lower electronic states, magnetic ones included. The values in HSE06-D3(BJ), rev-vdW-DF2, RPBE and ωB97M-V are such single points on r²SCAN+rVV10's structures, and not those methods' own minima or saddles. RPBE has no dispersion term, so can put a state that dispersion binds, as it does a large adsorbed molecule, far too high.", "search": "Where a state's sites or forms were searched, that was done with the potential PET-MAD (PET-MAD-S 1.6, learned from r²SCAN without spin), with D3(BJ) added. DFT relaxed the lowest few, and its lowest is given, passing over any that were seen to have split or swapped atoms. A lower form may exist."}, "known_errors": ["Too few measurements were found to check this sort of step. Against the measured barrier to methyl's desorption from GaAs(001), whose face and coverage needn't be ours, r²SCAN+rVV10 was 0.37 eV too low (19% of its size). On the same structures the error was 0.26 eV (13%) in HSE06-D3(BJ), 0.36 eV (18%) in rev-vdW-DF2, 0.74 eV (38%) in RPBE.", "On our structures, mostly of non-metals, VASP's single points repeated 133 of r²SCAN+rVV10's barriers to 0.008 eV on average (1% of their mean size), and 159 reaction energies to 0.012 eV (1%). A finer k-mesh moved such values by under 0.01 eV on average (under 1%), and by 0.17 eV at most.", "Energies are electronic ones, extrapolated to no smearing, with no zero-point, thermal or entropy terms and no spin–orbit coupling. They hold for this slab and coverage, and the slab's size wasn't varied for this case."], "values": [{"quantity": "desorption energy", "definition": "The energy that it takes to break the Si–N bond and carry the radical to the gas, with the surface relaxed before and after. No path between the two was calculated.", "eV": {"r²SCAN+rVV10": 4.59, "HSE06-D3(BJ)": 4.73, "rev-vdW-DF2": 4.64, "RPBE": 4.02, "ωB97M-V": 4.99}, "agreement": "The slab's 4 methods with dispersion agree on the sign, and span 0.40 eV, or 9% of r²SCAN+rVV10's value. RPBE, without dispersion, has the same sign as r²SCAN+rVV10."}], "states": {"about": "All of these are r²SCAN+rVV10's, unless a key names another method. An atom's number is its place in the cell, and a bonded neighbour is any atom within about 1.3 times the sum of the covalent radii, which at a saddle can be a mere contact. Atoms' moments are Hirshfeld's. A slab's gap and edges are those of the whole thin slab at its k-points, surface states and underside included, so they aren't the material's own. Those points omit Γ, so they can overstate even the slab's gap, and serve only to compare states. Where a molecule has no bound empty level, its LUMO is a state of its box. The dipole is the whole cell's, and is positive where its positive end is on top.", "each": [{"state": "the surface before", "formula": "Si₄₈C₄₈H₂₅N", "forms_relaxed_by_dft": 2, "bonded_neighbours_Å": {"Si5": "N120 1.71, C18 1.88, C15 1.88, C19 1.89", "N120": "H121 1.01, H122 1.01, Si5 1.71"}, "bader_charges_e": {"Si5": 3.0, "N120": -1.58}, "gap_eV": {"r²SCAN+rVV10": 3.15, "HSE06-D3(BJ)": 3.75}, "band_edges_from_the_vacuum_eV": {"r²SCAN+rVV10": {"highest_filled": -5.87, "lowest_empty": -2.72}, "HSE06-D3(BJ)": {"highest_filled": -6.25, "lowest_empty": -2.5}}, "dipole_e_Å": -0.82, "positions_Å": "Si5 1.78 3.06 15.27; C15 0.89 1.54 14.63; C18 3.55 3.08 14.63; C19 0.89 4.60 14.63; N120 1.86 2.94 16.97; H121 2.51 3.50 17.51; H122 1.04 2.71 17.52"}, {"state": "the surface after", "formula": "Si₄₈C₄₈H₂₃", "forms_relaxed_by_dft": 2, "bonded_neighbours_Å": {"Si5": "C18 1.88, C19 1.88, C15 1.88"}, "bader_charges_e": {"Si5": 2.16}, "moments_muB": {"cell": 1.0, "Si5": 0.59}, "gap_eV": {"r²SCAN+rVV10": 1.76, "HSE06-D3(BJ)": 2.19}, "band_edges_from_the_vacuum_eV": {"r²SCAN+rVV10": {"highest_filled": -5.33, "lowest_empty": -3.57}, "HSE06-D3(BJ)": {"highest_filled": -5.57, "lowest_empty": -3.38}}, "dipole_e_Å": -1.0, "positions_Å": "Si5 1.78 3.07 15.22; C15 0.88 1.53 14.63; C18 3.56 3.07 14.63; C19 0.88 4.62 14.63"}, {"state": "NH₂ in the gas", "formula": "NH₂", "bonded_neighbours_Å": {"N1": "H3 1.03, H2 1.03"}, "bader_charges_e": {"N1": -0.67}, "moments_muB": {"molecule": 1.0, "N1": 0.9}, "homo_lumo_gap_eV": {"r²SCAN+rVV10": 3.94, "HSE06-D3(BJ)": 5.17}}]}, "run_times": ["relaxations with the learned potential PET-MAD and D3(BJ), 2 runs (119 to 122 atoms): 28 to 29 s each on 8 vCPUs (Intel Xeon).", "r²SCAN+rVV10 relaxation in our DFT code, with the learned potential PET-MAD choosing the steps, 4 runs (119 to 122 atoms): 41 to 149 s each on 16 vCPUs (AMD EPYC, Intel Xeon).", "r²SCAN+rVV10 single point in our DFT code, with a search for lower electronic states, 4 runs (119 to 122 atoms): 52 to 93 s each on 16 vCPUs (AMD EPYC, Intel Xeon).", "rev-vdW-DF2 single point in our DFT code, with a search for lower electronic states, 2 runs (119 to 122 atoms): 49 to 53 s each on 16 vCPUs (AMD EPYC).", "RPBE single point in our DFT code, with a search for lower electronic states, 2 runs (119 to 122 atoms): 44 to 67 s each on 16 vCPUs (AMD EPYC).", "HSE06-D3(BJ) single point in our DFT code, with a search for lower electronic states (122 atoms): 340 s on 16 vCPUs (Intel Xeon 6975P-C).", "ωB97M-V single point in our DFT code, with a search for lower electronic states (122 atoms): 1,209 s on 16 vCPUs (AMD EPYC).", "HSE06-D3(BJ) single point in our DFT code, with a search for lower electronic states (119 atoms): 13 s on one H200.", "ωB97M-V single point in our DFT code, with a search for lower electronic states (119 atoms): 38 s on one H200.", "r²SCAN+rVV10 relaxation of a molecule in our DFT code, with the learned potential PET-MAD choosing the steps (3 atoms): 79 s on 8 vCPUs (Intel Xeon).", "r²SCAN+rVV10 single point of a molecule in our DFT code, with a search for lower electronic states (3 atoms): 37 s on 8 vCPUs (Intel Xeon).", "rev-vdW-DF2 single point of a molecule in our DFT code, with a search for lower electronic states (3 atoms): 15 s on 8 vCPUs (AMD EPYC).", "RPBE single point of a molecule in our DFT code, with a search for lower electronic states (3 atoms): 31 s on 8 vCPUs (Intel Xeon).", "HSE06-D3(BJ) single point of a molecule in our DFT code, with a search for lower electronic states (3 atoms): 20 s on 8 vCPUs (Intel Xeon).", "ωB97M-V single point of a molecule in our DFT code, with a search for lower electronic states (3 atoms): 83 s on 8 vCPUs (Intel Xeon)."]}